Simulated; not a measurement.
{"formula": "Ta2O5", "space_group": "C2/c", "property": "point defect", "of": {"defect": "interstitial Cu"}, "method": {"name": "HSE06 supercell at one k-point, with the atoms relaxed from where r²SCAN left them after a search in PBEsol, and corrected for its size, with r²SCAN's changes of energy in a larger supercell of 168 atoms", "program": "VASP 6.6.1, with our DFT code for the band gap and the permittivities, and pydefect 0.10.1 for the correction", "known_error": "Twelve levels of V to Ni in five semiconductors, none an oxide or halide, lay 0.2 eV too near the valence band on average and up to 0.75; those tests had no larger supercell and no relaxation in the hybrid. This method failed a later check on impurities of many sorts, though it would have passed without the cases in Ge. It missed 11 of 52 measured levels, and we allowed at most a fifth. With each missed one put at a band edge, it was off by 17% of the gap on average, and a guess of mid-gap by 24%. That leaves out 54 more, which it hadn't settled or hadn't been run for. Of the 33 in hosts other than Ge it missed 2, and was off by 9%, against that guess's 24%."}, "notes": ["Charges from +3 to −1 were calculated, in a supercell of 70 atoms whose images lie 9.7 Å apart. There, at one mean-value k-point, away from Γ, VASP relaxed 33 defect structures with PBEsol, and then, with r²SCAN, the best at each charge that the defect held. A relaxation stops, often at its first step in the second functional, once it is predicted to gain under 4 meV more in the first or 8 meV in the second, and that gain is counted. One that runs out of steps may have up to 50 meV left. The size correction (after Kumagai and Oba) uses a static permittivity of 20 to 47 by axis.", "Where Cu has a partly filled d or f shell, its levels are less sure, since its starting structures and spins come from semilocal functionals, and a hybrid too can misplace such a shell.", "No charge more positive than +3 was calculated, though it may reach one, so a level may be missing. Each charge's spin was chosen at a k-point that splits degenerate levels, and in PBEsol unless another came close there, so a higher one may be the true one. Only its likeliest places were calculated, so a lower one may have been missed. Only the nearest neighbours are listed, so longer bonds may be left out.", "A shallow level's depth isn't the hybrid's own, since the model takes its mass and permittivity from the study in r²SCAN. In such a compound of Ta, HSE06's gap may be too wide as well as too narrow, and the levels' depths err with it.", "The remaining notes are on the crystal's structure and ground state.", "In a wide-gap oxide of Ti, V, Nb, Ta, Mo or W, the gap in r²SCAN is typically 0 to 15% below the measured edge of absorption, by our tests."], "structure": {"cell": {"a": 12.82, "b": 4.867, "c": 5.534, "beta": 103.83}, "sites": [["Ta", "8f", 0.1403, 0.2463, 0.2653], ["O", "4e", 0, 0.1032, 0.25], ["O", "8f", 0.1103, 0.4452, 0.975], ["O", "8f", 0.2049, 0.0707, 0.6276]], "relaxed_in": "r²SCAN", "starting_structure": "a calculated one from the Open Quantum Materials Database"}, "values": {"host_band_gap_eV": 4.7, "stable_charges": [3, 2, 1, 0], "further_charges_may_be_stable": true, "transition_levels": [{"charges": "+3/+2", "above_valence_band_eV": 0.85, "below_conduction_band_eV": 3.85}, {"charges": "+2/+1", "above_valence_band_eV": 2.56, "below_conduction_band_eV": 2.14}, {"charges": "+1/0", "above_valence_band_eV": 4.67, "below_conduction_band_eV": 0.03, "kind": "shallow donor"}], "capture_of_a_carrier": {"charge_before": 1, "captures": "hole", "zero_phonon_line_eV": 2.56, "relaxation_energy_eV": 1.38, "mean_phonon_energy_meV": 50, "huang_rhys_factor": 27.4, "classical_barrier_to_nonradiative_capture_eV": 0.25, "emission_peak_if_radiative_eV": 1.18, "emission_width_at_300_K_eV": 0.72}}, "ground_state": {"method": "r²SCAN", "program": "our DFT code", "energy_above_hull_meV_per_atom": 0, "magnetic_order": "none"}, "notes_on_the_results": {"notes": ["VASP then relaxed the perfect cell and four of the defect's structures in HSE06, on the same lattice. The perfect cell's atoms moved by up to 0.04 Å, which gained 0.08 eV, and the defect's structures were given the same moves beforehand. The valence-band top is the perfect cell's highest level, moved by r²SCAN's step from its k-point to the true top. The gap of 4.70 eV is HSE06's by our DFT code on r²SCAN's structure, plus the 0.01 eV by which relaxing widened it at the cell's k-point. These values leave out spin–orbit coupling, which narrows the ground state's gap by 0.04 eV.", "With r²SCAN, VASP also relaxed the states that are stable or nearly so in a larger supercell, of 168 atoms whose images lie 12.8 Å apart, and corrected them likewise. That changed their energies by +0.10 eV at +3, +0.01 eV at +2 and 0.00 eV at +1. HSE06 wasn't run in that cell, and its energies at those charges are given the same changes.", "As the Fermi level rises through the gap, the defect's charge goes from +3 to +2, then +1, then 0. (+3/+2) lies 0.85 eV above the valence-band top and 3.85 eV below the conduction-band bottom. (+2/+1) lies 2.56 eV above the valence-band top and 2.14 eV below the conduction-band bottom. (+1/0) is shallow: no deeper state of its electron was found, and a hydrogen-like model with a calculated band mass of 2 free-electron masses binds it by roughly 0.03 eV. No negative state was found to be stable in the gap.", "Counting from the valence-band top, the study from r²SCAN's energies, in HSE06's gap of 4.69 eV on r²SCAN's structure, has (+3/+2) at 1.34 eV; (+2/+1) at 2.39 eV; (+1/0) shallow, about 0.03 eV from the conduction-band bottom by a hydrogen-like model.", "At a charge of +1, it has 3 O at 1.94 Å. At a charge of +2, with one unpaired electron and 73% of the atoms' spin on one Cu, it has 5 O at 1.92 to 2.18 Å. At a charge of +3, with two unpaired electrons and 50% of the atoms' spin on one Cu, it has 6 O at 1.94 to 2.11 Å.", "In HSE06 some of the charge is in a band at a charge of 0, so that state is left out.", "The defect's own relaxation in HSE06 gained 0.03 eV at +3, 0.01 eV at +2 and 0.01 eV at +1.", "At a charge of +1 the defect can capture a hole from the valence-band top, which frees 2.56 eV. The atoms then move, by 6.3 amu^½ Å in mass-weighted distance, and give 1.38 eV to phonons, so the emission peaks at 1.18 eV. Of that relaxation, 0.37 eV is the correction for the cell's size, mostly for the ions' polarisation beyond it. The motion and its forces are only those within the cell. By the forces that set off that motion, the phonons' mean energy is 50 meV, and so the Huang–Rhys factor is 27. That makes the band 0.62 eV wide at half its height in the cold, and 0.72 eV at 300 K. The two states' parabolas cross 0.25 eV up, which is the classical barrier to capture without light. Any error in HSE06's gap passes into these energies. Stiff modes rule the phonons' mean energy, so the Huang–Rhys factor is a lower bound. This isn't the light of a transition within Cu's own d or f shells, which wasn't calculated. In our one test, HSE06 put the emission of C in GaN 0.6 eV too low.", "These further numbers aren't settled. A state at a charge of 0 isn't counted, since some of the charge is in a band. If it is counted, then by HSE06's own states, at +3, +2, +1 and 0, (+1/0) lies 0.18 eV below the conduction-band bottom. The energy of so spread an electron depends on the cell. At its one k-point, the perfect crystal's lowest empty level lies 0.10 eV above the conduction-band bottom, and the electron gains up to 0.16 eV by exchange with itself.", "The functionals r²SCAN, HSE06 and DD-RSH-CAM agree that this defect can turn positive (a donor level), and that it is stable at a charge of +3, +2, +1 and 0. A level counts here however deep it is, and needn't dope the crystal. Further charges may be stable in each. Of the levels that can be compared, (+2/+1) differs most: r²SCAN, HSE06 and DD-RSH-CAM put it 51%, 54% and 74% of the way up their gaps, and differ by 23% of the gap. These results aren't independent: each hybrid starts from r²SCAN's structures and spins and tries no other charge, and r²SCAN takes HSE06's band edges.", "Across a series of dopants between the atoms in this crystal, r²SCAN, HSE06 and DD-RSH-CAM mostly agree on the trend of the levels that all three give as values. Among 7 dopants, 13 pairs of those levels have the same charges and lie at least 5% of the gap apart in some functional, and all three put 11 of these pairs in the same order. That leaves out any level that one of them doesn't settle, on which they may agree less. On whether a dopant can turn positive, negative, both or neither anywhere in the gap, they agree for 6 of the 6 whose stable charges all three give."]}, "run_times": {"this_property": ["Our DFT code, r²SCAN single point (14 atoms, 60 k-points): 4 s on 4 vCPUs (AMD EPYC).", "Our DFT code, HSE06 single point with band energies (14 atoms, 36 k-points, bands at 7 k-points): 61 s on 16 vCPUs (AMD EPYC).", "Our DFT code, r²SCAN single point with band energies (14 atoms, 120 k-points, bands at 4 k-points): 8 s on 4 vCPUs (AMD EPYC).", "Our DFT code, r²SCAN DFPT Γ-point phonons, permittivity and Born charges with their ground state (14 atoms, 60 k-points, further k-points of its own for the field's response): 23 s on 16 vCPUs (AMD EPYC).", "pydefect, finite-size charge corrections, 47 runs: 2 to 4 s each on 4 vCPUs, summing to 1.9 min.", "Its runs, timed or not, include those on the perfect crystal, and the semilocal search for the defect's structures."]}}